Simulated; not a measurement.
{"formula": "MnPdBr6", "space_group": "C2/m", "property": "magnetic ordering temperature, exchange couplings and magnons", "method": {"name": "r²SCAN+U+rVV10 (U = 1.7 eV on Mn) fit to collinear orders' energies, with a classical Monte Carlo", "program": "The DFT code and UppASD 6.0.2", "known_error": "On oxides and fluorides with a U it was mostly too low, and came within a quarter of the measured ordering temperature for 7 of 9 in our first test but only 1 of 11 in a second, where it gave 0.1 to 2 times the measured one, and it was far too high for a ferromagnetic iodide."}, "notes": ["These values belong to the calculated collinear order, which may well not be the real one, and another order would have others.", "The couplings are from the energies of collinear orders, with the relaxed crystal held. 16 runs were made, in cells of up to 32 atoms. The k-meshes have 24 to 50 points.", "The Curie–Weiss temperature is much rougher than an ordering temperature, and can have the wrong sign where couplings compete.", "A coupling's neighbours are the number of such pairs that an atom of its first site has, on average.", "With the same couplings, quantum spins S would have mean-field and Curie–Weiss temperatures (S + 1)/S times as large as these classical ones.", "With a U the couplings and magnons may still be too strong. Classical spins order too low, which can hide that in the temperature.", "The remaining notes are on the crystal's structure and ground state.", "In our tests on five chlorides and bromides, the gap in r²SCAN with a U was up to 1.5 eV too narrow.", "r²SCAN+U+rVV10 can choose the wrong magnetic order, or give one to a crystal that really has none."], "caution": "Some of these results are doubtful; see the notes after them.", "structure": {"cell": {"a": 6.404, "b": 11.003, "c": 6.393, "beta": 108.81}, "sites": [["Mn", "2a", 0, 0, 0], ["Pd", "2d", 0, 0.5, 0.5], ["Br", "4i", 0.2561, 0, 0.7386], ["Br", "8j", 0.2341, 0.3406, 0.741]], "relaxed_in": "r²SCAN+U+rVV10 (U = 1.7 eV on Mn)", "starting_structure": "a calculated one from the Alexandria database"}, "values": {"neel_temperature_K": null, "mean_field_temperature_K": null, "curie_weiss_temperature_K": -191, "model_keeps_the_order": null, "magnon_bandwidth_meV": null, "mean_spins_with_what_they_induce_μB": {"Mn": 5.0}, "chief_couplings": [{"pair": "Mn–Mn", "distance_Å": 6.4, "neighbours": 2, "spins": "parallel", "J_meV": -1.6}, {"pair": "Mn–Mn", "distance_Å": 6.4, "neighbours": 2, "spins": "opposed", "J_meV": -1.3}, {"pair": "Mn–Mn", "distance_Å": 7.45, "neighbours": 2, "spins": "opposed", "J_meV": -21.9}]}, "ground_state": {"method": "r²SCAN+U+rVV10", "program": "dft", "energy_above_hull_meV_per_atom": 71, "magnetic_order": "antiferromagnetic"}, "notes_on_the_results": {"notes": ["They are fitted to E = −Σ J e·e over pairs of unit vectors, so a positive J favours parallel spins. There are 5 couplings, out to 8.3 Å, which take in those of longer bonds. Of the couplings, 2 are too small to tell from none, and taken as none. The fit misses the energies by 0.42 meV per spin, where those energies span 47 meV per spin.", "All of one atom's couplings add up to: Mn +43.2 meV. In such a sum each counts as positive where it favours this order. In the model, parallel spins lie 46 meV per spin above this order, with the structure held.", "Cooled in UppASD, the model ends in a spiral or canted state, 0.61 meV per spin below this order. That gain is 2.8% of the cooled state's energy. In that state the Mn–Mn pairs at 6.40 Å that are parallel in this order have a mean cosine of −1.00, and the Mn–Mn pairs at 6.40 Å that are opposed in this order have a mean cosine of +1.00. The gain is under twice what the fit misses its own energies by, so it doesn't show which state is really lower.", "In a classical Monte Carlo (UppASD) the cooled state orders at 18 K, against 172 K in mean field. Since that state isn't the collinear order that was calculated, neither of its temperatures is given as a value. In two directions or three the order has next to no stiffness against a slow twist, since its couplings are weak there, or cancel. The Monte Carlo's figure then rests on what little holds the order together, and on the shape of the sample that was simulated, so it isn't given as a value. Whether and where the real crystal orders would also depend on quantum fluctuations and on the anisotropy, which is left out.", "The remaining notes are on the crystal's structure and ground state.", "The crystal's relaxation moved far from the starting structure.", "Started from a learned potential's guess instead, DFT relaxes the crystal into another form, with space group P-31m and 28.59 Å³ per atom, which is 39 meV per atom lower, and which the energy above the hull doesn't count."]}, "run_times": {"this_property": ["r²SCAN+U+rVV10 single point, 16 runs (spin-polarised): from 11 s (16 atoms, 50 k-points) to 44 s (32 atoms, 30 k-points) on 16 vCPUs (Intel Xeon), summing to 6.3 min.", "UppASD, classical Heisenberg Monte Carlo temperature scan with the model's ground state (2 spins and 6 couplings per cell, supercells of some thousands of spins): 67 s on 16 vCPUs (Intel Xeon).", "Together these used 2.0 vCPU-hours."]}}